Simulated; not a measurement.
{"formula": "SrPb3Se4", "space_group": "I4/mmm", "property": "refractive index and optical absorption", "method": {"name": "r²SCAN with spin–orbit coupling, by independent particles, with the shift that would give HSE06's gap without the coupling, and without excitons, local fields or phonons", "program": "dft", "known_error": "In our tests it missed 15 measured gaps of compounds of Tl, Pb or Bi by 0.4 eV on average, mostly too low, and eight refractive indices were 4% too high."}, "notes": ["Each transition is smeared by 0.1 eV, which limits how well an onset is placed.", "The remaining notes are on the crystal's structure and ground state.", "The ground state's two gaps alone don't show whether spin–orbit coupling has inverted the bands.", "Without spin–orbit coupling, the gap in r²SCAN+rVV10 of a compound of Pb, Bi or Po can be far wider than the real one, as it is in PbTe and Bi₂Te₃.", "With spin–orbit coupling a gap in r²SCAN+rVV10 is usually too narrow, unless the bands are inverted, so it needn't be nearer the real one than the gap without."], "structure": {"cell": {"a": 6.166, "c": 12.347}, "sites": [["Sr", "2a", 0, 0, 0], ["Pb", "2b", 0, 0, 0.5], ["Pb", "4d", 0, 0.5, 0.25], ["Se", "4c", 0, 0.5, 0], ["Se", "4e", 0, 0, 0.2509]], "relaxed_in": "r²SCAN+rVV10", "starting_structure": "a guess, made by putting other elements into another crystal's structure, and relaxing or resizing it with learned potentials"}, "values": {"refractive_index_at_long_wavelengths": 4.0, "electronic_permittivity": 16.0, "refractive_index_at_589_nm": 4.58, "refractive_index_at_589_nm_by_polarisation": {"across c": 4.72, "along c": 4.33}, "birefringence_at_long_wavelengths": 0.322, "birefringence_at_589_nm": 0.393, "abbe_number": null, "onset_of_direct_absorption_at_1_per_μm_eV": 0.48, "onset_above_band_gap_eV": 0.12, "onset_of_direct_absorption_at_10_per_μm_eV": 1.32, "direct_absorption_at_589_nm_per_μm": 30, "efficiency_of_an_ideal_solar_cell_0.5_μm_thick_by_direct_absorption_percent": 7.2}, "ground_state": {"method": "r²SCAN+rVV10", "program": "dft", "energy_above_hull_meV_per_atom": 2, "magnetic_order": "none"}, "notes_on_the_results": {"notes": ["Every transition is moved up by 0.13 eV, which without the coupling would make the least direct gap 1.10 eV, as in HSE06. The coupling narrows r²SCAN's least direct gap by 0.74 eV, to 0.23 eV, which the shift makes 0.36 eV. It narrows r²SCAN's band gap by 0.74 eV, and the same change turns the 1.10 eV in HSE06 into 0.36 eV.", "The polarisations' onsets lie close together: their spread, from where one reaches 1 per μm to where all do, is 0.01 eV.", "Up to 7 eV, the mean ε₂, smoothed by 0.1 eV, has a peak of 23 at 2.6 eV.", "Light of 589 nm lies above the direct gap, so the index there is the real part of a complex one, which we haven't tested and which can change fast with the wavelength. The mean index doesn't rise from 656 nm to 486, where it is 4.57 and 4.34, so it has no Abbe number.", "Sunlight (AM1.5G) offers 67.4 mA/cm² above the band gap of 0.36 eV, of which a film 500 nm thick on a mirror, with no reflection at its front, absorbs 63.2. With only the radiative loss of a perfect absorber with that gap, a film's efficiency would be 7.2%.", "Without the coupling, by the same functional and shift, absorption would reach 1 per μm at 1.31 eV, which is 0.21 eV above its band gap of 1.10 eV; at 589 nm the absorption would be 14 per μm and the index 4.61; a film's efficiency would be 27.5%."]}, "run_times": {"this_property": ["r²SCAN single point, 2 runs (8 atoms): 7 s (36 k-points) and 12 s (200 k-points) on 4 vCPUs (Intel Xeon).", "r²SCAN single point with band energies, 2 runs (8 atoms, 36 k-points): 11 s (bands at 19 k-points) and 17 s (bands at 50 k-points) on 4 vCPUs (Intel Xeon).", "HSE06 single point with band energies (8 atoms, 75 k-points, bands at 2 k-points): 31 s on 16 vCPUs (Intel Xeon).", "r²SCAN+SOC single point with band energies (8 atoms, 36 k-points, with a search for the band edges over many further k-points): 8 s on 16 vCPUs (Intel Xeon).", "r²SCAN+SOC ground state and band symmetries (8 atoms, 4×4×4 k-mesh): 21 s on 16 vCPUs (AMD EPYC).", "r²SCAN+SOC single point with independent-particle optics (8 atoms, 245 k-points, 6,615-point k-mesh for the optics, 210 bands): 8.4 min on 16 vCPUs (Intel Xeon).", "r²SCAN single point with independent-particle optics (8 atoms, 245 k-points, 6,615-point k-mesh for the optics, 105 bands): 68 s on 16 vCPUs (Intel Xeon).", "r²SCAN single point with independent-particle optics (8 atoms, 75 k-points, 105 bands, k·p interpolation between the k-points): 53 s on 4 vCPUs (Intel Xeon).", "Together these used 2.9 vCPU-hours."]}}